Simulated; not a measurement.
{"material": "amorphous Al₆₂Ti₃₈ oxide", "nominal_atomic_percent": {"Al": 23.05, "O": 62.83, "Ti": 14.13}, "how_its_cells_were_made": "The learned potential PET-MAD-S 1.6 cooled 6 melts of about 100 atoms (starting temperature 3000 to 3400 K) at 65 to 74 K/ps, with its pressure corrected to DFT's, to 45% of their starting temperature, and then to 300 K in a few ps. VASP, in r²SCAN+rVV10 without spin, then relaxed each glass's atoms and volume at 0 K. Springs kept the hot anions from pairing. So fast a quench leaves more disorder than a real glass has, and the composition may really crystallise or unmix.", "cell": "Number 1 of 6. One cell's values scatter about the glass's.", "atoms_in_the_cell": {"Al": 22, "O": 61, "Ti": 14}, "structure": {"method": "A learned potential's quench, last relaxed in r²SCAN+rVV10 by our DFT code.", "cubic_cell_side_angstrom": 10.285, "positions_angstrom": {"Al": [[2.38, 2.61, 6.03], [8.32, 5.97, 4.21], [6.73, 8.29, 4.19], [0.72, 6.13, 2.42], [4.37, 8.87, 6.47], [4.9, 9.65, 1.51], [10.08, 1.6, 1.32], [1.69, 3.48, 1.89], [2.75, 5.82, 0.17], [10.06, 6.53, 9.8], [7.29, 2.43, 9.86], [9.65, 9.67, 9.67], [2.93, 1.29, 2.95], [9.79, 1.2, 7.11], [2.81, 3.24, 9.13], [3.98, 8.53, 9.02], [8.77, 4.26, 2.0], [6.33, 9.86, 9.04], [0.48, 9.27, 2.4], [9.21, 9.3, 5.21], [6.45, 3.9, 4.53], [1.15, 8.63, 7.7]], "O": [[3.44, 3.1, 2.68], [4.84, 9.69, 10.08], [6.42, 2.15, 1.11], [6.89, 7.07, 2.88], [9.19, 8.45, 1.92], [9.22, 2.76, 7.69], [8.08, 4.1, 0.33], [3.42, 3.98, 5.34], [5.25, 4.88, 3.49], [3.47, 6.07, 1.99], [0.95, 1.45, 6.12], [1.4, 1.78, 2.16], [9.92, 5.17, 8.69], [4.96, 4.76, 7.15], [4.37, 0.93, 2.04], [6.38, 2.85, 6.16], [8.43, 6.6, 0.15], [1.39, 6.74, 7.12], [8.96, 1.73, 10.09], [6.54, 1.29, 8.61], [9.56, 5.55, 5.41], [1.26, 7.69, 2.92], [7.84, 4.22, 3.48], [6.51, 3.77, 8.89], [0.09, 0.02, 8.24], [4.55, 8.32, 2.63], [1.01, 6.07, 0.67], [6.86, 5.51, 5.38], [2.82, 1.43, 4.71], [5.21, 0.27, 6.17], [3.45, 2.57, 7.5], [0.16, 8.08, 9.15], [0.48, 9.04, 6.07], [5.61, 7.92, 5.45], [7.89, 9.27, 9.75], [2.86, 9.17, 7.79], [1.52, 4.73, 3.12], [2.85, 5.01, 8.71], [10.24, 3.49, 1.29], [3.29, 7.36, 9.99], [6.66, 9.67, 1.71], [1.44, 4.11, 6.59], [6.27, 2.12, 3.93], [8.46, 0.39, 6.17], [5.48, 8.71, 7.97], [6.96, 6.28, 8.19], [3.06, 9.03, 5.18], [7.02, 10.04, 4.13], [4.03, 6.99, 7.01], [2.2, 9.85, 3.04], [10.21, 10.04, 3.93], [6.05, 7.01, 0.47], [9.33, 5.84, 2.65], [8.35, 7.83, 4.81], [8.71, 1.55, 2.48], [3.06, 6.46, 4.61], [0.24, 10.19, 0.87], [4.34, 2.51, 9.75], [1.18, 2.6, 9.25], [5.5, 4.68, 0.87], [2.73, 4.0, 0.56]], "Ti": [[5.37, 2.91, 7.74], [3.37, 4.83, 3.77], [9.86, 3.31, 9.27], [4.68, 2.94, 1.16], [5.9, 6.36, 6.72], [5.29, 6.2, 2.03], [6.63, 1.01, 5.56], [3.01, 8.01, 3.62], [6.91, 5.51, 9.84], [7.68, 8.08, 1.15], [3.09, 5.44, 6.92], [1.55, 10.26, 4.98], [7.05, 1.06, 2.6], [0.2, 5.37, 6.85]]}}, "density": {"method": "The volume that VASP's r²SCAN+rVV10 gave after the learned potential's quench.", "known_error": "It was 4% from the measured density (root mean square) in 45 oxide glasses and dense films.", "g_per_cm3": 3.42}, "thermal_conductivity": {"method": "Calculated by the harmonic theory of Allen and Feldman, in r²SCAN+rVV10 without spin, by our plane-wave PAW DFT code. That relaxed the cell's atoms again at its volume, to 0.003 eV/Å, and found its force constants by perturbation theory, at 500 eV and Γ. They were interpolated to 4×4×4 wavevectors, with the long-ranged forces of the Born charges. A mode's diffusivity sums its couplings to the others by the heat flux, and we gave that sum's delta function a Gaussian's standard deviation of 1.5 meV, which is four spacings of the lower half of the modes. The modes have Bose–Einstein statistics, and the structure is frozen at every temperature. Anharmonicity, the long free paths of sound waves, any electrons' heat and a film's interfaces are left out.", "known_error": "It usually reads low, and it failed its check on films. For about 55 bulk oxide glasses at room temperature, it gave a median 0.8 of the measured value, and 0.65 to 1.1 for eight in ten. About a quarter of those were measured as diffusivities, which we multiplied by our own heat capacities. For 19 oxide and nitride films the median was 0.8 too, but that range was 0.5 to 1.6, and it predicted the changes between one laboratory's films no better than assuming none. In–Zn and In–Ga–Zn oxides read 0.45 to 0.75, and no oxide of Hf or Zr could be checked. Other temperatures are nearly unchecked, and the cold values can be much lower still, as Si₃N₄'s was at 100 K.", "at_300_k_w_per_m_k": 1.31, "along_x_y_and_z_at_300_k_w_per_m_k": [1.34, 1.35, 1.24], "by_temperature_w_per_m_k": {"100 K": 0.526, "150 K": 0.813, "200 K": 1.03, "250 K": 1.19, "300 K": 1.31, "400 K": 1.46, "500 K": 1.55, "600 K": 1.6}}, "dielectric_response": {"method": "Perturbation theory in r²SCAN+rVV10 by our DFT code, on a shifted 2×2×2 mesh, with the ions' part from the harmonic modes at Γ. One soft mode can dominate that part in a cell.", "known_error": "These weren't themselves checked against measurements. In 356 oxide cells both constants were a median 2% above those of a method in VASP, whose static constant erred by about 25% against measured oxides. That one was 1.6 to 1.8 times too high for five of nine films with much La or Zr, and only 0.4 to 0.6 of the four highest measured constants, those of Nb₂O₅, SrTa₂O₆, LaLuO₃ and a bismuth borate.", "electronic_dielectric_constant": 3.76, "static_dielectric_constant": 13.8, "mean_born_charges_e": {"Al": 3.02, "O": -2.09, "Ti": 4.37}}, "run_times": ["r²SCAN+rVV10 relaxation, perturbation theory with a field and Allen–Feldman sums in our DFT code (97 atoms): 367 s on 16 vCPUs (AMD EPYC)."]}